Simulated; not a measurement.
{"formula": "Cd3ZnS4", "space_group": "P-43m", "property": "point defect", "of": {"defect": "Zn on Cd's site"}, "method": {"name": "r²SCAN supercell at one k-point, searched from several starting structures in PBEsol, corrected for its size, and set against HSE06's band edges", "program": "VASP 6.6.1, with our DFT code for the band edges and the permittivity, and pydefect 0.10.1 for the correction", "known_error": "This sort of defect wasn't checked systematically, but donors' levels deeper than 0.1 eV were 0.4 eV from measured ones on average, and anion vacancies' 0.6 eV; formation energies were 0.5 eV off for Schottky and Frenkel pairs, nearly all in halides, and a like calculation of neutral oxygen vacancies was 0.8 eV off."}, "notes": ["An electron that might trap itself beside it wasn't sought. Only the nearest neighbours are listed, so longer bonds may be left out.", "The remaining notes are on the crystal's structure and ground state.", "The gap in r²SCAN is typically 20 to 30% too narrow, by our tests."], "structure": {"cell": {"a": 5.753}, "sites": [["Cd", "3c", 0, 0.5, 0.5], ["Zn", "1a", 0, 0, 0], ["S", "4e", 0.2365, 0.2365, 0.2365]], "relaxed_in": "r²SCAN", "starting_structure": "a calculated one from the Materials Project"}, "values": {"host_band_gap_eV": 2.33, "stable_charges": [0], "transition_levels": [], "formation_energy_with_fermi_level_at_valence_band_top_eV": {"+2": 0.62, "0": 0.06}, "formation_energy_with_fermi_level_in_mid_gap_eV": 0.06, "growth_for_these_energies": {"favours_the_defect": "most", "chemical_potentials_from_elements_at_0_K_eV": {"Zn": -0.34, "Cd": 0.0}, "in_equilibrium_with": ["the phases into which the crystal would decompose, in its place", "solid CdS from the Materials Project", "solid ZnS from the Materials Project"]}}, "ground_state": {"method": "r²SCAN", "program": "our DFT code", "energy_above_hull_meV_per_atom": 13, "magnetic_order": "none"}, "notes_on_the_results": {"notes": ["Charges from +2 to −2 were calculated, in a supercell of 48 atoms whose images lie 10.0 Å apart. There, at one mean-value k-point, away from Γ, VASP relaxed 16 defect structures with PBEsol, and then, with r²SCAN, the best at each charge that the defect held. A relaxation stops, often at its first step in the second functional, once it is predicted to gain under 4 meV more in the first or 8 meV in the second, and that gain is counted. One that runs out of steps may have up to 50 meV left. The size correction (after Kumagai and Oba) uses a static permittivity of 9.1.", "Aligned by the mean electrostatic potential, HSE06's valence-band top lies 0.40 eV below r²SCAN's, and its conduction-band bottom 0.20 eV above r²SCAN's, whose gap is 1.73 eV with the supercell's settings. Unless it is said below, a deep level stays put while those edges move, so its depth changes by that edge's shift.", "The defect is neutral at every Fermi level, with no level in the gap. No positive state was found to be stable in the gap (though the crossing (+2/0) lies only 0.28 eV inside the valence band).", "At a charge of 0, it has 4 S at 2.38 Å, where Cd had 4 S at 2.54 Å.", "At a charge of +2 it or the atoms near it can rearrange, but the best such structure that was found misses being stable by 0.57 eV where it comes nearest: it has 4 S at 2.24 to 2.46 Å, where Cd had 4 S at 2.54 Å, and lies 0.5 Å off the site, and 2 S atoms have moved 1.0 Å off their sites, and two S have formed a bond of 2.14 Å.", "These energies put the crystal 13 meV per atom above its competing phases of other formulas, which is within the functional's error, so it is taken as level with them, which narrows the chemical potentials' range or fixes them."]}, "run_times": {"this_property": ["Our DFT code, r²SCAN single point (8 atoms, 54 k-points): 11 s on 4 vCPUs (Intel Xeon).", "Our DFT code, HSE06 single point (8 atoms, 54 k-points): 15 s on 16 vCPUs (AMD EPYC).", "Our DFT code, r²SCAN single point with band energies (8 atoms, 5×5×5 k-mesh, bands at 4 k-points): 6 s on 4 vCPUs (AMD EPYC).", "Our DFT code, r²SCAN DFPT Γ-point phonons, permittivity and Born charges with their ground state (8 atoms, 5×5×5 k-mesh, further k-points of its own for the field's response): 21 s on 16 vCPUs (AMD EPYC).", "pydefect, finite-size charge corrections, 17 runs: 1 to 3 s each on 4 vCPUs, summing to 36 s.", "Its runs, timed or not, include those on the perfect crystal, and any on an element, but not those behind its hull of competing phases."]}}